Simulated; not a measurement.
{"formula": "RbLaTiS4", "space_group": "P2_1/m", "property": "electric field gradients and quadrupole couplings", "method": {"name": "r²SCAN+rVV10", "program": "dft", "known_error": "In our tests on 74 crystals, 83 quadrupole couplings of various elements lay typically 10% from the measured ones, and within 25% four times in five, though small ones can be far off."}, "notes": ["The gradients are for atoms at rest. Vzz is the tensor's principal value of largest size. A coupling is the size of eQVzz/h, for the isotope's tabulated quadrupole moment Q (Stone, IAEA, INDC(NDS)-0833, 2021). A site's number counts its element's sites in the structure's order.", "The remaining notes are on the crystal's structure and ground state.", "The gap in r²SCAN+rVV10 is typically 20 to 30% too narrow, by our tests."], "caution": "Some of these results are doubtful; see the notes after them.", "values": {"sites": {"Rb": {"Vzz_1e21_V_per_m2": 1.93, "asymmetry": 0.34, "isotope": "87Rb", "quadrupole_coupling_size_MHz": 6.23, "highest_NQR_line_MHz": 3.17}, "La": {"Vzz_1e21_V_per_m2": 9.88, "asymmetry": 0.47, "Vzz_axis": "along b", "isotope": "139La", "quadrupole_coupling_size_MHz": 49.2, "highest_NQR_line_MHz": 10.3}, "Ti": {"Vzz_1e21_V_per_m2": -3.42, "asymmetry": 0.31, "isotope": "49Ti", "quadrupole_coupling_size_MHz": 20.4, "highest_NQR_line_MHz": 4.33}, "S1": {"Vzz_1e21_V_per_m2": -2.51, "asymmetry": 0.76, "isotope": "33S", "quadrupole_coupling_size_MHz": 4.21, "highest_NQR_line_MHz": 2.3}, "S2": {"Vzz_1e21_V_per_m2": 1.74, "asymmetry": 0.8, "isotope": "33S", "quadrupole_coupling_size_MHz": 2.92, "highest_NQR_line_MHz": 1.61}, "S3": {"Vzz_1e21_V_per_m2": -1.97, "asymmetry": 0.34, "isotope": "33S", "quadrupole_coupling_size_MHz": 3.31, "highest_NQR_line_MHz": 1.68}}}, "structure": {"cell": {"a": 6.837, "b": 6.68, "c": 8.998, "beta": 108.36}, "sites": [["Rb", "2e", 0.2229, 0.25, 0.4353], ["La", "2e", 0.2707, 0.25, 0.9479], ["Ti", "2e", 0.7152, 0.25, 0.8169], ["S", "2e", 0.9141, 0.25, 0.0671], ["S", "2e", 0.9181, 0.25, 0.6642], ["S", "4f", 0.5076, 0.007, 0.2167]], "relaxed_in": "r²SCAN+rVV10", "starting_structure": "a calculated one from the Alexandria database"}, "ground_state": {"method": "r²SCAN+rVV10", "program": "dft", "energy_above_hull_meV_per_atom": 12, "magnetic_order": "none"}, "notes_on_the_results": {"notes": ["Where the asymmetry is near 1, Vzz's sign and axis say little."]}, "run_times": {"this_property": ["r²SCAN+rVV10 single point with electric field gradients (14 atoms, 96 k-points): 18 s on 16 vCPUs (Intel Xeon)."]}}